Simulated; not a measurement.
{"formula": "C6H13Cl3CoN2", "space_group": "P2_1", "property": "effective masses", "method": {"name": "r²SCAN+rVV10 without spin–orbit coupling or phonons, as the bare bands' conductivity masses, averaged over each edge's carriers at 300 K", "program": "The DFT code and BoltzTraP2 26.3.1"}, "notes": ["A carrier's mass is the harmonic mean over directions.", "The distance to the next band is the least at one k-point, among the states within 0.1 eV of the edge.", "A density-of-states mass is that of one band with both spins which would hold as many carriers.", "The moments are held in their order, which a real crystal may have lost at 300 K. Another order, even of nearly the same energy, can halve or double a heavy mass.", "Values are capped at 50 mₑ. A heavier mass is only rough, and the interpolation's noise can make it far too light.", "Coordinates of k are in the reciprocal axes of the conventional cell.", "The remaining notes are on the crystal's structure and ground state.", "Without a U, the gap in r²SCAN+rVV10 of a compound with moments on an open d shell can be several times too narrow.", "r²SCAN+rVV10 can choose the wrong magnetic order, or give one to a crystal that really has none."], "caution": "Some of these results are doubtful; see the notes after them.", "structure": {"cell": {"a": 6.657, "b": 12.333, "c": 6.821, "beta": 117.36}, "sites": [["N", "2a", 0.0175, 0, 0.287], ["N", "2a", 0.233, 0.3386, 0.7565], ["H", "2a", 0.0232, 0.9426, 0.0013], ["H", "2a", 0.0329, 0.7683, 0.5233], ["H", "2a", 0.0447, 0.7486, 0.2701], ["H", "2a", 0.0526, 0.5616, 0.4644], ["H", "2a", 0.1235, 0.0654, 0.3082], ["H", "2a", 0.1867, 0.5424, 0.0436], ["H", "2a", 0.2549, 0.3106, 0.0693], ["H", "2a", 0.2326, 0.9319, 0.5932], ["H", "2a", 0.2583, 0.5925, 0.7398], ["H", "2a", 0.2359, 0.3969, 0.4705], ["H", "2a", 0.2943, 0.8947, 0.374], ["H", "2a", 0.447, 0.4086, 0.0599], ["H", "2a", 0.4615, 0.4444, 0.7224], ["Co", "2a", 0.4428, 0.2096, 0.8001], ["C", "2a", 0.0082, 0.8067, 0.3698], ["C", "2a", 0.1045, 0.4693, 0.9519], ["C", "2a", 0.1488, 0.5298, 0.6309], ["C", "2a", 0.1603, 0.9072, 0.4207], ["C", "2a", 0.2736, 0.3789, 0.9771], ["C", "2a", 0.281, 0.4269, 0.6361], ["Cl", "2a", 0.2084, 0.763, 0.9582], ["Cl", "2a", 0.2969, 0.078, 0.9203], ["Cl", "2a", 0.4345, 0.1668, 0.4767]], "relaxed_in": "r²SCAN+rVV10", "starting_structure": "a measured one from the Crystallography Open Database"}, "values": {"electron_mass_mₑ": 44, "electron_masses_by_direction_mₑ": {"along b": 29, "at 8° from c": 48, "at 8° from the normal to the bc plane": "over 50"}, "electron_density_of_states_mass_mₑ": 11, "effective_density_of_conduction_states_at_300_K_per_cm3": 9.1e+20, "conduction_bottom_at": "zone-boundary point k = (0, 0, 0.5)", "distance_to_the_next_conduction_band_of_its_spin_eV": 0.0, "distance_to_the_conduction_bottom_of_the_other_spin_eV": 2.2, "hole_mass_mₑ": 36, "hole_masses_by_direction_mₑ": {"at 8° from [10−1]": 25, "along b": 37, "at 10° from [101]": "over 50"}, "hole_density_of_states_mass_mₑ": 11, "effective_density_of_valence_states_at_300_K_per_cm3": 9.7e+20, "valence_top_at": "zone-boundary point k = (0.5, 0, 0)", "distance_to_the_next_valence_band_of_its_spin_eV": 0.0, "distance_to_the_valence_top_of_the_other_spin_eV": 0.68}, "ground_state": {"method": "r²SCAN+rVV10", "program": "dft", "energy_above_hull_meV_per_atom": 145, "magnetic_order": "ferromagnetic", "kind_of_order_is_decided_in_this_method": false}, "notes_on_the_results": {"notes": ["Electrons, whose edge lies at the zone-boundary point k = (0, 0, 0.5): 29.4 mₑ along b, 48.5 at 8° from c and 76 at 8° from the normal to the bc plane, with a harmonic mean of 44.3. Their density-of-states mass, that of one band with both spins which would hold as many carriers as all their valleys do, is 10.9 mₑ. At the edge's own wavevector, the next band of its spin lies 0.07 eV higher. Among the states within 0.1 eV of the edge, that vertical distance falls to zero. The other spin's edge lies about 2.20 eV higher.", "Holes, whose edge lies at the zone-boundary point k = (0.5, 0, 0): 25.3 mₑ at 8° from [10−1], 36.7 along b and 60 at 10° from [101], with a harmonic mean of 36.0. Their density-of-states mass, that of one band with both spins which would hold as many carriers as all their valleys do, is 11.4 mₑ. At the edge's own wavevector, the next band of its spin lies 0.05 eV lower. Among the states within 0.1 eV of the edge, that vertical distance falls to zero. The other spin's edge lies about 0.68 eV lower.", "The gap of these bands, 2.14 eV, is well under HSE06's, 4.70, but HSE06 can overstate the gaps of such compounds, so either may be the nearer.", "The remaining notes are on the crystal's structure and ground state.", "The magnetic order is undecided, since the lowest states are too close to rank with confidence.", "The gap depends on the order: in r²SCAN+rVV10 and on the same k-points, another state, with opposed spins and no net moment, has a gap that is 0.06 eV wider."], "on_the_method": {"known_error": "We have no test on magnets or on crystals of molecules or on bands as narrow as its electrons' and holes', whose masses depend strongly on the functional, and whose real carriers often hop as small polarons."}}, "run_times": {"this_property": ["r²SCAN+rVV10 single point with band energies, 5 runs (50 atoms, 108 k-points, spin-polarised): from 49 s (bands at 1 k-point) to 4.0 min (bands at 320 k-points) on 16 vCPUs (AMD EPYC), summing to 11 min.", "BoltzTraP2, band interpolation and Boltzmann transport (50 atoms, 10 bands, 56 irreducible k-points): 5 s on 4 vCPUs (AMD EPYC).", "Together these used 2.9 vCPU-hours."]}}